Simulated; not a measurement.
{"formula": "RhPdPt", "space_group": "Pmmn", "property": "plasma frequency and Fermi velocity", "method": {"name": "r²SCAN", "program": "The DFT code and BoltzTraP2 26.3.1", "known_error": "In our tests on 28 metals, its plasma frequencies missed the measured ones by 13% in the median and were mostly too high, most of all in the magnets Fe and FeSn, at 1.7 and 2.6 times the measured."}, "notes": ["BoltzTraP2 interpolated the bands from 14012 irreducible k-points. The sums over the Fermi surface are at 300 K, without spin–orbit coupling. The plasma frequency is Drude's, unscreened. All electrons are taken to have one mean free path λ, which isn't calculated. Correlations that make electrons heavier are left out."], "structure": {"origin_choice": 2, "cell": {"a": 2.735, "b": 3.876, "c": 8.269}, "sites": [["Rh", "2a", 0.25, 0.25, 0.0791], ["Pd", "2a", 0.25, 0.25, 0.4148], ["Pt", "2a", 0.25, 0.25, 0.7551]], "relaxed_in": "r²SCAN", "starting_structure": "a calculated one from the Alexandria database"}, "values": {"plasma_frequency_eV": 6.26, "rms_fermi_velocity_1e5_m_per_s": 3.75, "resistivity_times_mean_free_path_1e-16_ohm_m2": 5.53, "lowest_plasma_frequency_eV": 5.58, "highest_plasma_frequency_eV": 6.6, "resistivity_times_mean_free_path_along_best_axis_1e-16_ohm_m2": 4.93, "resistivity_times_mean_free_path_along_worst_axis_1e-16_ohm_m2": 6.63}, "ground_state": {"method": "r²SCAN", "program": "dft", "energy_above_hull_meV_per_atom": 12, "magnetic_order": "none"}, "notes_on_the_results": {"notes": ["The plasma frequency is 6.60 eV along a, 6.54 along c and 5.58 along b, with a root mean square of 6.26. On their own k-mesh, these sums have 1.56 states per eV and atom at the Fermi level.", "The resistivity times λ is 4.93 × 10⁻¹⁶ Ω m² along a, 5.29 along c and 6.63 along b, with a harmonic mean of 5.53."]}, "run_times": {"this_property": ["r²SCAN single point with band energies, 6 runs (6 atoms, 480 k-points): from 18 s (bands at 153 k-points) to 29 s (bands at 320 k-points) on 4 vCPUs (AMD EPYC), summing to 2.4 min.", "r²SCAN single point with band energies, 23 runs (6 atoms, 480 k-points): from 7 s (bands at 969 k-points) to 15 s (bands at 1,167 k-points) on 16 vCPUs (AMD EPYC), summing to 5.0 min.", "BoltzTraP2, band interpolation and Boltzmann transport, 4 runs (6 atoms): from 9 s (12 bands, 153 irreducible k-points) to 62 s (13 bands, 2,550 irreducible k-points) on 4 vCPUs (AMD EPYC), summing to 1.9 min.", "BoltzTraP2, band interpolation and Boltzmann transport, 2 runs (6 atoms, 13 bands): 3.1 min (6,936 irreducible k-points) and 19 min (14,012 irreducible k-points) on 32 vCPUs (AMD EPYC).", "Together these used 13 vCPU-hours."]}}